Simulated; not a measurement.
{"material": "amorphous SiO₂/largely crystalline HfO₂ with an oxide layer of 75% Mo and 25% V", "family": "dipole layers between amorphous silica and largely crystalline hafnia", "design": {"dopant": "V", "codopant": "Mo", "share": 75}, "added_cations_1e14_per_cm2": {"Mo": 5.44, "V": 1.81}, "method": "Learned potentials made this structure. NEP89 quenched the two films, and PET-MAD relaxed them, and then, with every mass set to 25 u, melted the middle of the stack at 5000 K, held it at 3200 K for 4.5 ps, cooled it to 1400 K in 9 ps and then to 100 K, and relaxed it. r²SCAN at 500 eV (PAW, Γ point, dipole correction) then relaxed it for up to 12 steps, towards 0.12 eV/Å. Atoms tagged 0 stayed where the potentials put them, and those tagged 2 moved as one body. The undoped stacks' and crystalline oxides' values were calculated beforehand in the DFT code, with the same PAW files. A threshold shift is the vacuum step of a blank, which is the same stack with a layer of HfO₂, less this stack's.", "check_against_measurements": "This method missed its check: for six elements, differences between mean shifts were 0.32 V off, where 0.25 was allowed and predicting no change gives 0.44. That supports a large change's direction, and not its size. The other quantities are unchecked. No measured shift was compared for Mo. No measured shift was compared for V.", "limits": "There is no silicon channel, gate metal or fixed charge, and the layer was put at the interface by hand. The potentials have no explicit long-range electrostatics. PET-MAD's energies favour large dipoles more than r²SCAN's do, so it probably exaggerates differences between layers. The slab's free faces can set its gap. The melt's height is fixed by an assumed volume for each oxide, which the added thickness mostly repeats.", "note": "This is one small glass. Its step scatters from glass to glass by 0.6 to 1.2 V, depending on the layer, so only the mean of many is a prediction. A state's shares are as the DFT code divides it among the atoms, and another division would give other shares.", "zero_of_the_shifts": "The blank only adds HfO₂ to HfO₂, which should shift nothing, yet its vacuum step lies 0.26 ± 0.05 V from that of the stack with no layer, for an unknown cause. So the zero of these shifts is unsure by about that much, and those from the blank were mostly more negative than the measured ones. This layer's mean shift is negative from the blank and positive from the stack with no layer, so the calculation doesn't show which way it moves a threshold.", "threshold_shift_of_all_cells_V": {"mean": -0.216, "standard_error": 0.086, "cells": 121, "mean_from_the_stack_with_no_layer": 0.033}, "r2SCAN": {"vacuum_step_hafnia_less_silica_eV": -0.284, "slab_gap_eV": 1.877, "highest_filled_state_shares": {"Si": 0.0, "O": 0.95, "Hf": 0.04, "Mo": 0.0, "V": 0.0}, "lowest_empty_state_shares": {"Si": 0.01, "O": 0.35, "Hf": 0.02, "Mo": 0.52, "V": 0.1}, "threshold_shift_V": -1.582, "largest_force_left_eV_per_angstrom": 0.1, "dopants": {"Mo": {"effective_coordination_number": 4.52, "oxygen_bond_angstrom": 1.828, "share_of_its_oxygens_on_Si": 0.21, "share_of_its_oxygens_on_Hf": 0.5}, "V": {"effective_coordination_number": 3.96, "oxygen_bond_angstrom": 1.711, "share_of_its_oxygens_on_Si": 0.12, "share_of_its_oxygens_on_Hf": 0.62}}, "Si_O_Si_bridges": 44, "oxygens_on_one_Si": 8, "O_O_bonds": 0}, "structure_from_the_learned_potentials": {"cell_angstrom": [10.5, 10.5, 31.0], "elements": "Si O O O O Si O Si O O O O O O O O Si O O O O Si Si O Si Si Si Si O O O O O O O O O Si O O O Si Si O O O Si O Si Si Si Si O O Si O O O O O O O Si Si O O Si Si O Si O O O O O O O Hf O O O O O O Hf Hf Hf Hf Hf Hf Hf O O Hf Hf Hf Hf Hf Hf Hf Hf Hf Hf O O O O O Hf O O O Hf O O Hf O O O O O O O O O O O O O Hf O O Hf O O O O O Hf O O O O O O O O O O O Mo O O O O O O Mo O O Mo O O O O O Mo Mo O O V V Mo O O", "tags": "0000011001100101111111111000100010000001101111100111010010010100111111102211121211121211122221211111122122122111212211122212221222112222111221121111111111111111111111111111111", "positions_angstrom": [[9.438, 1.567, 7.513], [3.667, 6.087, 7.672], [10.252, 8.343, 5.893], [7.912, 2.169, 7.666], [0.241, 3.894, 8.794], [0.987, 7.896, 12.002], [0.729, 6.548, 12.934], [0.986, 3.529, 7.421], [6.335, 0.138, 7.428], [6.726, 5.97, 11.717], [4.094, 10.271, 10.523], [3.45, 8.221, 9.196], [4.907, 9.695, 5.536], [0.561, 1.585, 11.383], [9.073, 8.654, 8.392], [0.012, 3.89, 17.075], [0.054, 5.112, 12.538], [4.653, 2.118, 11.626], [0.48, 3.65, 13.138], [3.547, 9.693, 12.977], [2.531, 7.976, 11.466], [6.301, 7.211, 10.815], [5.606, 2.646, 12.801], [0.426, 5.042, 10.966], [9.876, 4.825, 9.769], [6.342, 1.71, 7.783], [2.511, 9.424, 8.606], [1.383, 8.343, 6.096], [8.943, 5.188, 12.717], [2.467, 2.821, 7.543], [5.47, 8.047, 7.476], [5.261, 2.635, 6.967], [4.724, 3.459, 13.891], [9.355, 0.16, 6.732], [1.267, 4.969, 6.747], [10.402, 2.577, 6.657], [9.43, 6.233, 9.133], [3.481, 10.419, 5.948], [10.253, 1.352, 8.907], [1.54, 10.138, 9.684], [5.485, 6.552, 9.568], [2.72, 5.62, 6.426], [3.497, 2.823, 14.732], [8.472, 4.219, 10.359], [5.497, 1.703, 9.243], [5.252, 8.184, 11.57], [0.031, 2.106, 12.833], [7.583, 8.795, 6.147], [6.082, 9.27, 6.612], [4.231, 1.387, 10.252], [3.844, 8.984, 11.531], [9.167, 7.731, 9.71], [2.229, 6.995, 5.662], [0.902, 9.209, 12.967], [9.071, 9.065, 6.803], [2.196, 9.582, 5.377], [8.917, 1.91, 12.88], [1.453, 8.596, 7.702], [3.56, 4.339, 5.76], [7.69, 7.934, 10.382], [3.37, 10.364, 7.588], [10.342, 8.01, 10.822], [4.518, 7.212, 8.485], [3.714, 2.834, 6.446], [8.144, 10.468, 14.647], [9.356, 8.208, 15.522], [7.926, 1.474, 14.085], [7.736, 4.72, 11.745], [2.953, 1.611, 13.794], [1.118, 1.197, 9.914], [2.667, 1.851, 9.896], [3.457, 1.497, 5.516], [0.302, 9.757, 23.596], [3.807, 1.983, 23.804], [0.394, 6.809, 20.499], [8.972, 0.527, 21.455], [5.322, 2.089, 18.424], [7.306, 0.511, 25.185], [5.523, 8.844, 22.022], [7.301, 9.757, 23.598], [4.06, 1.948, 16.039], [5.15, 0.888, 21.868], [2.278, 5.822, 21.577], [5.553, 6.918, 25.616], [7.173, 4.612, 21.462], [3.805, 0.509, 25.184], [9.243, 2.148, 20.316], [7.315, 9.626, 21.467], [3.695, 9.809, 21.427], [2.054, 8.348, 24.081], [9.054, 3.102, 24.1], [9.052, 4.476, 25.57], [2.055, 1.661, 25.62], [9.058, 7.336, 19.9], [5.554, 8.348, 24.08], [0.337, 9.875, 21.327], [2.042, 2.193, 20.34], [2.121, 4.506, 17.234], [5.754, 8.92, 18.703], [4.03, 4.812, 21.601], [2.368, 7.172, 20.023], [7.303, 5.768, 25.195], [3.803, 5.768, 25.194], [6.366, 0.101, 19.852], [9.053, 6.917, 25.616], [5.552, 9.722, 25.548], [5.573, 3.297, 22.011], [2.052, 4.476, 25.569], [5.555, 3.1, 24.101], [3.703, 0.824, 19.79], [7.194, 8.171, 19.964], [0.344, 3.536, 20.047], [0.303, 5.767, 25.194], [8.25, 2.449, 15.355], [3.802, 4.508, 23.615], [0.305, 0.511, 25.184], [9.315, 6.621, 17.985], [5.696, 5.818, 21.926], [1.996, 0.616, 21.682], [0.303, 4.509, 23.614], [5.553, 4.476, 25.569], [7.304, 4.51, 23.614], [2.121, 8.54, 21.944], [0.304, 1.986, 23.805], [9.057, 9.72, 25.549], [2.052, 6.917, 25.614], [4.223, 4.709, 17.459], [3.804, 7.231, 23.799], [0.303, 7.231, 23.797], [9.054, 8.347, 24.081], [3.973, 3.194, 20.306], [9.092, 3.377, 21.956], [2.056, 3.1, 24.1], [9.055, 1.66, 25.622], [7.303, 7.231, 23.798], [7.306, 1.986, 23.806], [6.43, 4.882, 19.489], [1.941, 6.008, 18.487], [0.349, 4.927, 21.512], [5.557, 1.66, 25.623], [2.055, 9.723, 25.549], [1.991, 3.376, 21.981], [9.065, 8.502, 21.866], [3.799, 9.756, 23.596], [7.171, 2.561, 20.37], [2.259, 9.791, 15.366], [0.39, 0.974, 19.798], [6.799, 3.542, 12.24], [2.505, 2.696, 18.232], [0.828, 8.382, 17.249], [5.43, 1.931, 20.475], [9.755, 9.225, 19.447], [4.575, 10.174, 17.486], [2.043, 0.328, 17.652], [8.816, 5.707, 21.093], [6.396, 1.457, 13.583], [1.11, 6.063, 16.002], [0.695, 9.795, 18.19], [9.05, 5.488, 15.416], [4.109, 5.973, 19.827], [3.886, 1.301, 17.713], [9.733, 10.491, 16.989], [2.5, 3.878, 15.338], [7.265, 9.305, 17.114], [4.09, 8.555, 19.811], [7.673, 4.429, 17.294], [2.065, 10.432, 13.854], [8.837, 3.282, 16.924], [1.645, 9.183, 19.69], [0.544, 1.088, 13.989], [5.199, 5.587, 18.543], [8.551, 9.636, 16.118], [9.98, 6.604, 16.295], [5.635, 7.085, 17.843], [8.731, 2.153, 18.286]]}, "structure_after_r2SCAN": {"cell_angstrom": [10.5, 10.5, 31.0], "elements": "Si O O O O Si O Si O O O O O O O O Si O O O O Si Si O Si Si Si Si O O O O O O O O O Si O O O Si Si O O O Si O Si Si Si Si O O Si O O O O O O O Si Si O O Si Si O Si O O O O O O O Hf O O O O O O Hf Hf Hf Hf Hf Hf Hf O O Hf Hf Hf Hf Hf Hf Hf Hf Hf Hf O O O O O Hf O O O Hf O O Hf O O O O O O O O O O O O O Hf O O Hf O O O O O Hf O O O O O O O O O O O Mo O O O O O O Mo O O Mo O O O O O Mo Mo O O V V Mo O O", "tags": "0000011001100101111111111000100010000001101111100111010010010100111111102211121211121211122221211111122122122111212211122212221222112222111221121111111111111111111111111111111", "positions_angstrom": [[9.438, 1.567, 7.513], [3.667, 6.087, 7.672], [10.252, 8.343, 5.893], [7.912, 2.169, 7.666], [0.241, 3.894, 8.794], [0.982, 7.901, 12.023], [0.738, 6.542, 12.94], [0.986, 3.529, 7.421], [6.335, 0.138, 7.428], [6.736, 5.926, 11.715], [4.1, 10.249, 10.566], [3.45, 8.221, 9.196], [4.907, 9.695, 5.536], [0.549, 1.592, 11.391], [9.073, 8.654, 8.392], [0.192, 3.819, 17.269], [0.074, 5.1, 12.555], [4.742, 2.022, 11.715], [0.544, 3.649, 13.148], [3.557, 9.614, 13.031], [2.518, 7.971, 11.45], [6.304, 7.174, 10.824], [5.694, 2.562, 12.901], [0.419, 5.035, 10.975], [9.874, 4.823, 9.776], [6.342, 1.71, 7.783], [2.511, 9.424, 8.606], [1.383, 8.343, 6.096], [8.962, 5.146, 12.751], [2.467, 2.821, 7.543], [5.47, 8.047, 7.476], [5.261, 2.635, 6.967], [4.824, 3.353, 14.017], [9.355, 0.16, 6.732], [1.267, 4.969, 6.747], [10.402, 2.577, 6.657], [9.43, 6.233, 9.133], [3.481, 10.419, 5.948], [10.253, 1.352, 8.907], [1.548, 10.148, 9.683], [5.484, 6.542, 9.565], [2.72, 5.62, 6.426], [3.659, 2.697, 14.935], [8.486, 4.202, 10.382], [5.495, 1.692, 9.255], [5.25, 8.14, 11.587], [0.085, 2.102, 12.872], [7.583, 8.795, 6.147], [6.082, 9.27, 6.612], [4.265, 1.366, 10.312], [3.847, 8.955, 11.565], [9.167, 7.73, 9.716], [2.229, 6.995, 5.662], [0.926, 9.196, 13.004], [9.071, 9.065, 6.803], [2.196, 9.582, 5.377], [8.984, 1.899, 13.018], [1.453, 8.596, 7.702], [3.56, 4.339, 5.76], [7.686, 7.907, 10.386], [3.37, 10.364, 7.588], [10.331, 8.017, 10.84], [4.518, 7.212, 8.485], [3.714, 2.834, 6.446], [8.312, 10.444, 14.851], [9.551, 8.142, 15.748], [8.047, 1.438, 14.263], [7.752, 4.679, 11.779], [3.098, 1.484, 14.012], [1.128, 1.204, 9.933], [2.696, 1.848, 9.952], [3.457, 1.497, 5.516], [0.516, 9.628, 23.836], [4.02, 1.854, 24.044], [0.602, 6.676, 20.718], [9.18, 0.408, 21.66], [5.515, 1.997, 18.653], [7.518, 0.382, 25.425], [5.732, 8.726, 22.253], [7.514, 9.628, 23.838], [4.268, 1.84, 16.236], [5.345, 0.771, 22.106], [2.486, 5.709, 21.82], [5.766, 6.789, 25.856], [7.387, 4.496, 21.711], [4.018, 0.38, 25.424], [9.443, 2.028, 20.523], [7.52, 9.515, 21.705], [3.911, 9.686, 21.671], [2.267, 8.219, 24.321], [9.267, 2.972, 24.34], [9.265, 4.346, 25.81], [2.268, 1.532, 25.86], [9.266, 7.209, 20.149], [5.767, 8.219, 24.32], [0.543, 9.741, 21.563], [2.248, 2.065, 20.558], [2.334, 4.392, 17.461], [5.96, 8.827, 18.935], [4.233, 4.697, 21.848], [2.572, 7.053, 20.26], [7.516, 5.638, 25.435], [4.016, 5.639, 25.435], [6.556, 0.008, 20.098], [9.266, 6.788, 25.856], [5.765, 9.593, 25.788], [5.785, 3.165, 22.241], [2.265, 4.346, 25.809], [5.768, 2.97, 24.341], [3.918, 0.724, 20.026], [7.421, 8.098, 20.186], [0.548, 3.411, 20.269], [0.516, 5.638, 25.434], [8.388, 2.418, 15.527], [4.015, 4.378, 23.856], [0.518, 0.382, 25.424], [9.523, 6.509, 18.216], [5.902, 5.688, 22.165], [2.192, 0.494, 21.898], [0.516, 4.38, 23.854], [5.766, 4.347, 25.809], [7.517, 4.38, 23.854], [2.334, 8.419, 22.177], [0.517, 1.857, 24.045], [9.27, 9.591, 25.789], [2.266, 6.788, 25.854], [4.429, 4.615, 17.679], [4.017, 7.102, 24.039], [0.516, 7.102, 24.037], [9.267, 8.217, 24.321], [4.189, 3.082, 20.537], [9.314, 3.243, 22.18], [2.269, 2.971, 24.341], [9.268, 1.531, 25.862], [7.516, 7.101, 24.038], [7.519, 1.856, 24.046], [6.649, 4.796, 19.737], [2.149, 5.857, 18.743], [0.559, 4.793, 21.749], [5.77, 1.531, 25.863], [2.268, 9.593, 25.789], [2.199, 3.254, 22.201], [9.285, 8.383, 22.096], [4.012, 9.627, 23.836], [7.371, 2.449, 20.602], [2.236, 9.708, 15.466], [0.593, 0.846, 19.99], [6.832, 3.493, 12.283], [2.703, 2.583, 18.447], [0.991, 8.294, 17.48], [5.628, 1.823, 20.719], [9.962, 9.099, 19.663], [4.805, 10.08, 17.712], [2.29, 0.189, 17.909], [9.025, 5.593, 21.353], [6.523, 1.42, 13.721], [1.333, 6.003, 16.244], [0.888, 9.703, 18.434], [9.287, 5.439, 15.605], [4.337, 5.874, 20.068], [4.101, 1.2, 17.93], [9.949, 10.411, 17.2], [2.656, 3.741, 15.551], [7.486, 9.244, 17.324], [4.305, 8.461, 20.037], [7.884, 4.379, 17.517], [2.112, 10.374, 13.954], [9.018, 3.213, 17.114], [1.846, 9.054, 19.922], [0.651, 1.091, 14.002], [5.416, 5.486, 18.774], [8.753, 9.582, 16.314], [10.198, 6.536, 16.532], [5.849, 6.989, 18.09], [8.933, 2.086, 18.48]]}, "run_times": ["melt and quench of 2 cells with the learned potential PET-MAD, 64 runs (175 atoms): 3,344 to 6,126 s each on 4 vCPUs (AMD EPYC, Intel Xeon).", "r²SCAN relaxation, 128 runs (175 atoms): 108 to 1,922 s each on 16 vCPUs (AMD EPYC, Intel Xeon).", "HSE06 single point, 3 runs (175 atoms): 608 to 1,364 s each on 16 vCPUs (AMD EPYC, Intel Xeon)."]}